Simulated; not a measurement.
{"formula": "GdRu2CP", "space_group": "Cmcm", "property": "relaxed structure and formation energy", "method": {"name": "r²SCAN", "program": "dft", "known_error": "On compounds other than oxides and halides in our tests, it missed measured formation enthalpies by 0.06 eV per atom and volumes by 1.6% on average. Its competing phases and elements may have used any of our builds. Put on one zero, their energies agreed within 0.13 meV per atom in nine of ten, but about one magnetic run in fifty ended in another state."}, "notes": ["A learned potential took the relaxation's first steps, and DFT finished it. No distortion of lower symmetry was looked for, except any that an order of spins or orbitals brings, so the crystal may be unstable against one.", "The hull is built from a list of measured and predicted phases of these elements, in the same method. Most of those were relaxed by a learned potential and then loosely by DFT, which in a few left the potential's cell as it was.", "In our tests the cohesive energies of 22 transition metals missed by 0.4 eV per atom on average, and a compound carries its elements' errors in proportion.", "The states at the Fermi level are averaged over about 0.1 eV.", "Our list of phases has no other structure of this formula, so none was compared.", "r²SCAN can choose the wrong magnetic order in a metal."], "values": {"formation_energy_eV_per_atom": -0.754, "energy_above_hull_meV_per_atom": 0, "cohesive_energy_eV_per_atom": 6.28, "band_gap_eV": 0.0, "states_at_fermi_level_per_eV_per_atom": 0.32, "unenhanced_sommerfeld_coefficient_mJ_per_K2_per_mol_of_atoms": 0.76, "density_g_per_cm3": 9.08, "volume_Å3_per_atom": 14.72, "magnetic_order": "antiferromagnetic", "kind_of_order_is_decided_in_this_method": true, "net_moment_μB_per_formula_unit": 0.0, "dimensions_of_bonding": 3, "is_polar": false, "nearest_neighbours_Å": {"Ru–C": 1.86, "Ru–P": 2.43, "Gd–C": 2.64}, "neighbours": {"Gd": "4 C at 2.64 Å, 3 P (1 at 3.02 and 2 at 3.11 Å), 10 Ru (4 at 3.16, 4 at 3.30 and 2 at 3.45 Å) and 2 Gd at 3.66 Å", "Ru": "1 C at 1.86 Å, 3 P (1 at 2.43 and 2 at 2.46 Å), 3 Ru (2 at 2.76 and 1 at 2.77 Å) and 5 Gd (2 at 3.16, 2 at 3.30 and 1 at 3.45 Å) [RuCP₃ tetrahedron, angles 102 to 113°]", "C": "2 Ru at 1.86 Å (180° apart) and 4 Gd at 2.64 Å", "P": "6 Ru (2 at 2.43 and 4 at 2.46 Å) and 3 Gd (1 at 3.02 and 2 at 3.11 Å)"}, "lowest_mixture_of_other_formulas": [{"formula": "GdP", "space_group": "Fm-3m", "share_of_atoms": 0.4, "formation_energy_eV_per_atom": -1.79, "structure_is_from": "the Materials Project"}, {"formula": "Ru", "share_of_atoms": 0.4}, {"formula": "C", "share_of_atoms": 0.2}], "energy_above_that_mixture_meV_per_atom": -38}, "structure": {"cell": {"a": 3.809, "b": 10.951, "c": 7.056}, "sites": [["Gd", "4c", 0, 0.4548, 0.25], ["Ru", "8f", 0, 0.166, 0.0539], ["C", "4a", 0, 0, 0], ["P", "4c", 0, 0.7304, 0.25]], "relaxed_in": "r²SCAN", "before_relaxation": {"source": "a calculated one, made by putting other elements into a structure from the Materials Project or the Crystallography Open Database and relaxing it with the learned potential PET-OMat", "space_group": "Cmcm", "cell": {"a": 3.816, "b": 11.004, "c": 7.089}, "sites": [["Gd", "4c", 0, 0.4548, 0.25], ["Ru", "8f", 0, 0.1666, 0.0542], ["C", "4a", 0, 0, 0], ["P", "4c", 0, 0.7298, 0.25]]}}, "notes_on_the_results": {"notes": ["Through its 4 C and 3 P, Gd shares faces with 2 Gd, edges with 2 Gd and 10 Ru, and corners with 8 Gd and 6 Ru. Through its 1 C and 3 P, Ru shares edges with 5 Gd and 3 Ru, and corners with 3 Gd and 10 Ru (Ru–C/P–Ru 102 to 180°).", "The formation energy is relative to ferromagnetic hcp Gd, hcp Ru, graphite and black P (measured enthalpies usually start from red P or else from white P, which lies higher).", "The relaxed crystal is itself among the listed phases, one built by analogy with a form of TbRu₂CP."]}, "run_times": {"relaxation_and_ground_state": ["r²SCAN single point, 6 runs (10 atoms, spin-polarised): from 13 s (72 k-points) to 28 s (240 k-points, light settings) on 4 vCPUs (Intel Xeon), summing to 2.1 min.", "r²SCAN single point, 9 runs (spin-polarised): from 9 s (20 atoms, 150 k-points, light settings) to 45 s (20 atoms, 120 k-points, light settings) on 16 vCPUs, summing to 3.2 min.", "r²SCAN relaxation (10 atoms, 300 k-points, spin-polarised, 5 steps): 7 s on 16 vCPUs (AMD EPYC).", "r²SCAN single point with band energies (10 atoms, 600 k-points, bands at 286 k-points, spin-polarised): 20 s on 16 vCPUs (AMD EPYC).", "Together these used 67 vCPU-minutes."]}}